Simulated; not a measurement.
{"formula": "CrTiF6", "space_group": "C2/m", "property": "magnetic ordering temperature, exchange couplings and magnons", "method": {"name": "r²SCAN+U (U = 1 eV on Cr and 1.4 eV on Ti) fit to collinear orders' energies, with a classical Monte Carlo", "program": "The DFT code and UppASD 6.0.2", "known_error": "On oxides and fluorides with a U it was mostly too low, and came within a quarter of the measured ordering temperature for 7 of 9 in our first test but only 1 of 11 in a second, where it gave 0.1 to 2 times the measured one, and it was far too high for a ferromagnetic iodide."}, "notes": ["These values belong to the calculated collinear order, which may well not be the real one, and another order would have others.", "The couplings are from the energies of collinear orders, with the relaxed crystal held. 15 runs were made, in cells of up to 32 atoms. The k-meshes have 24 to 105 points.", "The Curie–Weiss temperature is much rougher than an ordering temperature, and can have the wrong sign where couplings compete.", "A coupling's neighbours are the number of such pairs that an atom of its first site has, on average.", "With a U the couplings and magnons may still be too strong. Classical spins order too low, which can hide that in the temperature.", "The remaining notes are on the crystal's structure and ground state.", "In our tests on five chlorides and bromides, the gap in r²SCAN with a U was up to 1.5 eV too narrow. We have tested no fluoride, whose gap may be several eV too narrow.", "r²SCAN+U can choose the wrong magnetic order, or give one to a crystal that really has none."], "caution": "The crystal's structure or ground state is in some doubt; see the notes after the results.", "structure": {"cell": {"a": 9.042, "b": 5.544, "c": 5.129, "beta": 125}, "sites": [["Cr", "2a", 0, 0, 0], ["Ti", "2d", 0, 0.5, 0.5], ["F", "4i", 0.2446, 0, 0.3665], ["F", "8j", 0.0582, 0.2441, 0.8089]], "relaxed_in": "r²SCAN+U (U = 1 eV on Cr and 1.4 eV on Ti)", "starting_structure": "a calculated one from the Alexandria database"}, "values": {"curie_temperature_K": 25, "mean_field_temperature_K": 47, "curie_weiss_temperature_K": 31, "model_keeps_the_order": true, "magnon_bandwidth_meV": 31, "spin_wave_stiffness_meV_Å2": 18, "exchange_stiffness_pJ_per_m": 0.28, "mean_spins_with_what_they_induce_μB": {"Cr": 3.0, "Ti": 1.0}, "chief_couplings": [{"pair": "Cr–Ti", "distance_Å": 3.7, "neighbours": 2, "J_meV": 4.86}, {"pair": "Cr–Ti", "distance_Å": 3.78, "neighbours": 4, "J_meV": 0.44}, {"pair": "Cr–Cr", "distance_Å": 5.13, "neighbours": 2, "J_meV": 0.29}, {"pair": "Cr–Cr", "distance_Å": 5.28, "neighbours": 4, "J_meV": 0.08}, {"pair": "Cr–Cr", "distance_Å": 5.3, "neighbours": 4, "J_meV": 0.09}, {"pair": "Ti–Ti", "distance_Å": 5.13, "neighbours": 2, "J_meV": 0.03}]}, "ground_state": {"method": "r²SCAN+U", "program": "dft", "energy_above_hull_meV_per_atom": 3, "magnetic_order": "ferromagnetic", "kind_of_order_is_decided_in_this_method": false}, "notes_on_the_results": {"notes": ["They are fitted to E = −Σ J e·e over pairs of unit vectors, so a positive J favours parallel spins. There are 7 couplings, out to 5.3 Å, which take in those of longer bonds. Of the couplings, 1 is too small to tell from none, and taken as none. The fit has no separate term for one bond within that reach, at 5.30 Å, so its coupling is either missing or taken in by others. The fit misses the energies by 0.01 meV per spin, where those energies span 11 meV per spin.", "All of one atom's couplings add up to: Cr +12.8, Ti +11.6 meV.", "In the model this order is stable against every small turn, so no spiral, canting or other order lies lower.", "The magnons are from linear spin-wave theory without anisotropy. Their stiffness is the geometric mean of three principal values that run from 8.1 to 69 meV Å².", "With the same couplings, quantum spins that all had one S would have mean-field and Curie–Weiss temperatures (S + 1)/S times as large as these classical ones. But the model's moments differ in size, and if the real spins do too, no such factor holds.", "The remaining notes are on the crystal's structure and ground state.", "Started from a learned potential's guess instead, DFT relaxes the crystal into another form, with space group P-1 and 12.51 Å³ per atom, which is 5 meV per atom lower, and which the energy above the hull doesn't count."]}, "run_times": {"this_property": ["r²SCAN+U single point, 12 runs (spin-polarised): from 10 s (8 atoms, 105 k-points) to 22 s (16 atoms, 48 k-points) on 4 vCPUs (AMD EPYC), summing to 3.3 min.", "r²SCAN+U single point, 3 runs (32 atoms, 24 k-points, spin-polarised): 11 to 13 s each on 16 vCPUs (AMD EPYC), summing to 37 s.", "UppASD, classical Heisenberg Monte Carlo temperature scan with the model's ground state and spin waves (2 spins and 12 couplings per cell, supercells of some thousands of spins): 18 s on 16 vCPUs (AMD EPYC).", "Together these used 28 vCPU-minutes."]}}